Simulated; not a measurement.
{"formula": "Cs2KCoCl6", "space_group": "Immm", "property": "refractive index and optical absorption", "method": {"name": "r²SCAN+U+rVV10 by independent particles, moved to HSE06's gap, without excitons, local fields, phonons or spin–orbit coupling", "program": "dft", "known_error": "We have no test on magnets, and in our tests on 54 other crystals with direct gaps over 1.2 eV, it missed the refractive index measured below the gap by 3% on average."}, "notes": ["In a magnet one shift for all transitions is crude, and those within an ion's own shell, which colour many such crystals, are missing.", "The onsets share the error of HSE06's gap. In our tests on 44 magnetic insulators of 3d metals, HSE06 missed the measured gap, mostly an edge of absorption, by 0.7 eV on average, and was usually too wide.", "The remaining notes are on the crystal's structure and ground state.", "In our tests on five chlorides and bromides, the gap in r²SCAN with a U was up to 1.5 eV too narrow.", "r²SCAN+U+rVV10 can choose the wrong magnetic order, or give one to a crystal that really has none.", "With a U, an order of the d orbitals can distort a crystal far more than it really does."], "caution": "Some of these results are doubtful; see the notes after them.", "values": {"refractive_index_at_long_wavelengths": 1.79, "electronic_permittivity": 3.2, "refractive_index_at_589_nm": 1.91, "refractive_index_at_589_nm_by_polarisation": {"along a": 1.95, "along b": 1.89, "along c": 1.9}, "abbe_number": null, "onset_of_direct_absorption_at_1_per_μm_eV": 2.38, "onset_above_band_gap_eV": 0.1, "onset_of_direct_absorption_at_10_per_μm_eV": 2.74, "direct_absorption_at_589_nm_per_μm": 0, "efficiency_of_an_ideal_solar_cell_0.5_μm_thick_by_direct_absorption_percent": 14.1}, "structure": {"cell": {"a": 7.448, "b": 7.493, "c": 10.633}, "sites": [["Cs", "4i", 0, 0, 0.2503], ["K", "2b", 0, 0.5, 0.5], ["Co", "2d", 0.5, 0, 0.5], ["Cl", "4j", 0.5, 0, 0.2754], ["Cl", "8n", 0.2223, 0.2764, 0]], "relaxed_in": "r²SCAN+U+rVV10 (U = 2.3 eV on Co)", "starting_structure": "a calculated one from the Alexandria database"}, "ground_state": {"method": "r²SCAN+U+rVV10", "program": "dft", "energy_above_hull_meV_per_atom": 44, "magnetic_order": "antiferromagnetic"}, "notes_on_the_results": {"notes": ["Every transition is moved up by 1.03 eV, which makes the least direct gap 2.34 eV, as in HSE06. The band gap in HSE06 is 2.28 eV, and without phonons nothing is absorbed between the two.", "The transition across r²SCAN+U+rVV10's least direct gap is forbidden or nearly so: its Kane energy 2|p|²/m is under 0.01 eV. The first transition at that point whose mean Kane energy is 1 eV or more lies 2.83 eV higher.", "Some polarisation reaches 1 per μm at 2.35 eV, and at 2.45 eV all of them do, a spread of 0.10 eV. By axis, it is first reached at 2.39 eV along a, 2.45 eV along b and 2.36 eV along c.", "Up to 9 eV, the mean ε₂, smoothed, has peaks of 2.1 at 3.3 eV, 1.7 at 4.6 eV, 3.0 at 5.1 eV and 1.1 at 6.4 eV.", "The mean index rises by 0.1533 from 656 to 486 nm, for an Abbe number of 6.0, which doesn't count, since the crystal absorbs at or near those wavelengths.", "Sunlight (AM1.5G) offers 9.2 mA/cm² above the band gap of 2.28 eV, of which a film 500 nm thick on a mirror, with no reflection at its front, absorbs 7.7. With only the radiative loss of a perfect absorber with that gap, a film's efficiency would be 14.1%.", "The order of its spins splits polarisations that the given structure makes alike, so the spread of the onsets is unsure, and the birefringence may owe something to that order.", "The remaining notes are on the crystal's structure and ground state.", "The crystal's structure is within 0.1 Å of space group Fm-3m.", "The crystal's relaxation began in space group Fm-3m with 10 atoms in the primitive cell, and didn't keep that symmetry."]}, "run_times": {"this_property": ["HSE06 single point with band energies, with its SCF unconverged, 2 runs (20 atoms, 15 k-points, bands at 3 k-points, spin-polarised): 1.9 to 3.4 min each on 16 vCPUs (AMD EPYC).", "PBEsol+U single point, 2 runs (20 atoms, 4 k-points, spin-polarised): 19 s to 3.4 min each on 4 vCPUs (Intel Xeon).", "PBEsol+U search for the lowest filling of the orbitals (20 atoms, 4 k-points, spin-polarised, light settings): 2.3 min on 4 vCPUs (AMD EPYC).", "HSE06 single point with band energies (20 atoms, 15 k-points, bands at 3 k-points, spin-polarised): 5.8 min on 32 vCPUs (AMD EPYC).", "r²SCAN+U+rVV10 single point with independent-particle optics, 2 runs (20 atoms, 64 k-points, spin-polarised): 76 s (1 k-point for the optics, 42 empty bands) and 43 min (114 empty bands) on 16 vCPUs (Intel Xeon).", "Together these used 17 vCPU-hours."]}}